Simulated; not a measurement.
{"formula": "Bi2MgSnO6", "space_group": "R3", "property": "infrared spectrum", "method": {"name": "r²SCAN, from the harmonic vibrations at Γ and the Born charges", "program": "dft", "known_error": "In our tests of r²SCAN on 200 measured infrared and Raman lines of 41 crystals, half of the frequencies were within 1.6% and nine in ten within 7%, soft ones worst, but no intensity was compared with a measurement."}, "notes": ["By symmetry, the optical modes are 9A + 9E, seen in both Raman and infrared spectra.", "Only a few kinds of bond are examined in naming a mode's motion, so it may also stretch others.", "The lines are at their harmonic, transverse frequencies. Stability away from Γ wasn't calculated. Intensities are areas, averaged over directions and for a mole of the formula as it's written. A relative one has the largest as 100. Brackets give the direction of the field that is absorbed. Only the main shares of the kinetic energy are given.", "r²SCAN can greatly overstate the polar distortion of a salt of Pb or Bi, and the frequencies and the static permittivity may then be well off.", "The values leave out spin–orbit coupling.", "The remaining notes are on the crystal's structure and ground state.", "With spin–orbit coupling a gap in r²SCAN is usually too narrow, so it needn't be nearer the real one than the gap without."], "caution": "Some of these results are doubtful; see the notes after them.", "structure": {"cell": {"a": 5.7, "c": 14.234}, "sites": [["Bi", "3a", 0, 0, 0], ["Bi", "3a", 0, 0, 0.5003], ["Mg", "3a", 0, 0, 0.2188], ["Sn", "3a", 0, 0, 0.7154], ["O", "9b", 0.1027, 0.3617, 0.2823], ["O", "9b", 0.1046, 0.7502, 0.7821]], "relaxed_in": "r²SCAN", "starting_structure": "a calculated one, made by putting other elements into a structure from the Materials Project or the Crystallography Open Database and relaxing it with the learned potential PET-OMat"}, "values": {"infrared_active_lines": 18, "strongest_line_cm-1": 327, "its_intensity_km_per_mol": 1766, "total_intensity_km_per_mol": 9078, "highest_polar_longitudinal_frequency_cm-1": 656, "lines": [{"frequency_cm-1": 77, "symmetry": "E (⊥ c)", "relative_intensity": 24, "raman_active": true, "kinetic_energy": "Bi 85%"}, {"frequency_cm-1": 114, "symmetry": "A (∥ c)", "relative_intensity": 0, "raman_active": true, "kinetic_energy": "Bi 83%"}, {"frequency_cm-1": 136, "symmetry": "E (⊥ c)", "relative_intensity": 65, "raman_active": true, "kinetic_energy": "Bi 45%, O 27%, Sn 25%"}, {"frequency_cm-1": 153, "symmetry": "A (∥ c)", "relative_intensity": 35, "raman_active": true, "kinetic_energy": "O 45%, Bi 33%, Sn 17%"}, {"frequency_cm-1": 237, "symmetry": "A (∥ c)", "relative_intensity": 10, "raman_active": true, "kinetic_energy": "O 65%, Sn 22%"}, {"frequency_cm-1": 248, "symmetry": "E (⊥ c)", "relative_intensity": 54, "raman_active": true, "kinetic_energy": "O 80%, Sn 18%"}, {"frequency_cm-1": 288, "symmetry": "E (⊥ c)", "relative_intensity": 99, "raman_active": true, "kinetic_energy": "O 73%, Sn 19%"}, {"frequency_cm-1": 292, "symmetry": "A (∥ c)", "relative_intensity": 0, "raman_active": true, "kinetic_energy": "O 84%"}, {"frequency_cm-1": 319, "symmetry": "E (⊥ c)", "relative_intensity": 34, "raman_active": true, "kinetic_energy": "Mg 63%, O 29%", "motion": "stretches Mg–O"}, {"frequency_cm-1": 324, "symmetry": "A (∥ c)", "relative_intensity": 7, "raman_active": true, "kinetic_energy": "Mg 43%, O 32%, Sn 19%"}, {"frequency_cm-1": 327, "symmetry": "A (∥ c)", "relative_intensity": 100, "raman_active": true, "kinetic_energy": "O 65%, Mg 29%"}, {"frequency_cm-1": 345, "symmetry": "E (⊥ c)", "relative_intensity": 27, "raman_active": true, "kinetic_energy": "O 86%"}, {"frequency_cm-1": 373, "symmetry": "E (⊥ c)", "relative_intensity": 6, "raman_active": true, "kinetic_energy": "O 97%"}, {"frequency_cm-1": 469, "symmetry": "E (⊥ c)", "relative_intensity": 5, "raman_active": true, "kinetic_energy": "O 94%", "motion": "stretches Sn–O and Mg–O"}, {"frequency_cm-1": 472, "symmetry": "A (∥ c)", "relative_intensity": 1, "raman_active": true, "kinetic_energy": "O 98%"}, {"frequency_cm-1": 567, "symmetry": "E (⊥ c)", "relative_intensity": 40, "raman_active": true, "kinetic_energy": "O 93%", "motion": "stretches Sn–O and Mg–O"}, {"frequency_cm-1": 571, "symmetry": "A (∥ c)", "relative_intensity": 7, "raman_active": true, "kinetic_energy": "O 95%", "motion": "stretches Sn–O and Mg–O"}, {"frequency_cm-1": 656, "symmetry": "A (∥ c)", "relative_intensity": 0, "raman_active": true, "kinetic_energy": "O 100%", "motion": "stretches Sn–O"}]}, "ground_state": {"method": "r²SCAN", "program": "dft", "energy_above_hull_meV_per_atom": 31, "magnetic_order": "none"}, "notes_on_the_results": {"notes": ["The second strongest line, at 288 cm⁻¹, is 99% as strong as the strongest, so a small error could make them change places.", "The Born charges, as means over directions and each element's atoms, are 4.52 for Bi, 2.25 for Mg, 3.84 for Sn and −2.52 for O. A line's dipole needn't follow from the mean Born charges, since their principal values run from −3.45 to −1.67 for O.", "The remaining notes are on the crystal's structure and ground state.", "Without spin–orbit coupling, a wide gap in r²SCAN of an oxide of Bi is typically within about 10% of the measured edge of absorption."]}, "run_times": {"this_property": ["r²SCAN DFPT Γ-point phonons, permittivity and Born charges with their ground state (10 atoms, 4×4×4 k-mesh, further k-points of its own for the field's response): 15 s on 16 vCPUs (AMD EPYC)."]}}